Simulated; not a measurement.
{"series": "Films of Al3Zr (L12) with diffuse faces", "what_changes": "the face and the current's direction", "about": "These values are gathered from the members' own records, and the series may have further members that aren't given here. A pair of members is compared in the methods that have both. The methods disagree on it if two put it in opposite orders, each by more than any stated margin, and it's otherwise too close to tell if one is within that margin. Signs are counted likewise. A percentage is null where the mean size is within the margin. Agreement between methods doesn't show that they're right.", "quantities": [{"quantity": "the resistivity at 10 nm and 295 K, in µΩ cm", "methods_and_checks": ["Plane-wave PAW DFT, on perfect crystals, each at its functional's own 0 K lattice. Each film or square line is a flawless single crystal at 295 K, with the bulk's bands, and with walls that are assumed to scatter every electron diffusely. Grain boundaries, liners, surface states and confinement are left out, so the narrowest widths only show that model's limit. It's solved in the relaxation-time approximation, in which each state takes the transport time of the nearest patch of the Fermi surface in the bulk's full Boltzmann solution for scattering by phonons. A mean is over 192 evenly spread orientations, as for long grains in series. This model passed its lab check on elemental metals' films. With diffuse faces the main method differed from 16 measured rises in resistivity of thin single-crystal films, of 6 elemental metals and nearly all from one laboratory, by 39% on average (12 too low), where our limit for passing is 50%, and gave about half of the one magnet's. It differed from 12 less certain values by a factor of 1.5 on average. An earlier study of this model missed a stricter limit on more films. Lines are unchecked. No compound has a firm check. The indices count a conventional cell whose a, b and c are 4.09, 4.09 and 4.09 Å."], "members": [{"member": "(001), with the current along [100]", "r²SCAN": 14.4, "PBEsol": 13.6, "RPBE": 15.0, "r²SCAN with spin–orbit coupling": 14.5}, {"member": "(001), with the current at right angles to [100]", "r²SCAN": 14.4, "PBEsol": 13.6, "RPBE": 15.0, "r²SCAN with spin–orbit coupling": 14.5}, {"member": "(110), with the current along [001]", "r²SCAN": 14.7, "PBEsol": 13.9, "RPBE": 15.2, "r²SCAN with spin–orbit coupling": 14.8}, {"member": "(110), with the current at right angles to [001]", "r²SCAN": 14.0, "PBEsol": 13.2, "RPBE": 14.5, "r²SCAN with spin–orbit coupling": 14.0}, {"member": "(111), with the current along [10-1]", "r²SCAN": 14.1, "PBEsol": 13.3, "RPBE": 14.7, "r²SCAN with spin–orbit coupling": 14.2}, {"member": "(111), with the current at right angles to [10-1]", "r²SCAN": 14.1, "PBEsol": 13.3, "RPBE": 14.7, "r²SCAN with spin–orbit coupling": 14.2}], "agreement": {"margin": 0.1, "all methods": {"on_each_member's_sign": {"agree": 6, "disagree": 0}, "on_each_pair's_order": {"agree": 11, "disagree": 0, "too_close_to_tell": 4}}, "PBEsol against r²SCAN": {"on_each_member's_sign": {"agree": 6, "disagree": 0}, "on_each_pair's_order": {"agree": 11, "disagree": 0, "too_close_to_tell": 4}, "mean_difference": -0.8, "mean_absolute_difference_as_percent_of_the_mean_size": 5.6, "mean_absolute_difference_in_changes_between_members_as_percent_of_their_mean_size": 0.0}, "RPBE against r²SCAN": {"on_each_member's_sign": {"agree": 6, "disagree": 0}, "on_each_pair's_order": {"agree": 11, "disagree": 0, "too_close_to_tell": 4}, "mean_difference": 0.567, "mean_absolute_difference_as_percent_of_the_mean_size": 4.0, "mean_absolute_difference_in_changes_between_members_as_percent_of_their_mean_size": 17.0}, "r²SCAN with spin–orbit coupling against r²SCAN": {"on_each_member's_sign": {"agree": 6, "disagree": 0}, "on_each_pair's_order": {"agree": 11, "disagree": 0, "too_close_to_tell": 4}, "mean_difference": 0.0833, "mean_absolute_difference_as_percent_of_the_mean_size": 0.6, "mean_absolute_difference_in_changes_between_members_as_percent_of_their_mean_size": 10.6}}}]}